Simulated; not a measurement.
{"film": "amorphous In–Zn oxide (In:Zn = 2:1)", "defect": "an added water molecule", "series": "Water molecules in amorphous In–Zn oxide (In:Zn = 2:1), from site to site", "method": "Plane-wave PAW DFT in our DFT code, at the one k-point (¼, ¼, ¼) and at the film's own fixed lattice. r²SCAN found the structures, with the middle of a smooth cutoff at 330 eV in the searches and then at 540 eV. HSE06, DD-PBE0 and HISS are single points at those structures, at 510 eV. DD-PBE0 has 1/ε∞ = 0.246 of exact exchange, by the film's calculated ε∞, and HISS is a double range-separated hybrid. An even number of electrons was relaxed without spin, and then tested for a lower magnetic state in r²SCAN, but not in the hybrids. \"HSE06, relaxed\" is no single point, but has each structure converged again in HSE06. At each charge DFT relaxed starting structures about the site. Where a first round of those gave a form of the wanted sort, with an even number of electrons, a learned potential proposed more. The lowest form of that sort was taken, which needn't be the lowest in the cell. Where hops were searched, it then settled, step by step, into any lower minimum that it reaches with its charge kept, either over less than 0.2 eV or, if that minimum is no hop away, by a way no higher than its lowest hop. The film wasn't annealed about it. Only the neutral molecule was searched, whole or split into two hydroxyls. For those, each H in turn was also tried on every O within 6 Å of the chosen one, so they needn't be neighbours. The first starts lay within about 3.5 Å of the chosen O, and were followed wherever they relaxed to. No dispersion correction was added, which would lower a molecule's energy in the film. Its turning and rattling are treated as harmonic vibrations, which is crude in a wide void. A formation energy counts from the free molecule at rest. The edges are from a 2×2×2 mesh through Γ. Electrons that spread over more than a quarter of the atoms are the band's, and give no value. Atoms' charges and spins, lengths and harmonic wavenumbers are r²SCAN's, the last with all but the defect's own atoms held. A free energy adds the ideal gases, those atoms' modes and an O₂'s spin states, less the chosen O's three modes for each O of the film that those atoms include or replace, and no other change in the film's vibrations or edges. To see whether the glass itself had relaxed, each of r²SCAN's forms was undone and relaxed, which can miss a gain. A form one hop away wasn't, and may include one. It's the end of a hop that was recorded, and others may end lower. In, Ga and Zn count as bonded to O, F or N within 2.65, 2.35 and 2.5 Å, and to Cl within 0.35 more. Two anions are bonded within 2.1 Å, or 2.3 with Cl. A metal's count of O leaves out an added O₂. Its bond to O is broken or made if it passes that length by 0.15 Å on both sides. Coordinates are in Å from the middle of the defect's anions, or from the O that has most of a lone hole, as are a form's distances to the chosen site and to other forms. The film's change leaves out any atom that is added or taken out, with its bonds.", "film's_making": "The film is modelled by 8 cubic, periodic and stoichiometric cells of 168 atoms, with no surface and no hydrogen of their own. A learned potential cooled each from a melt, at 30 K/ps from 1,900 to 700 K, at no pressure. Most compositions were cooled more slowly, but those like this one then tend to crystallise. r²SCAN relaxed the cells to zero pressure, though a cube keeps a shear stress of about 1 GPa, and aged them: it put a vacancy (neutral, and +2) or a proton at each O, or a hydride beside each metal atom, relaxed, undid that and relaxed again, and kept any form that was over 0.04 eV lower with no O–O or metal–metal bond. A wider search can still find lower ones. A sputtered or ALD film isn't made so, and its structure may differ.", "known_errors": "At 30 sites of ten such defects in three compositions, r²SCAN's search was repeated with up to twice the starts and other random shakes. Of their 55 forms, 51 kept their energy within 0.05 eV. The other four differed by 0.3 to 0.5 eV (20 to 35% of r²SCAN's mean gap), two each way, so a search can miss a lower form. In cells four times as large, relaxed again in r²SCAN at the lower cutoff and with no new search, 55 formation energies moved by 0.13 eV, and 39 levels by 0.12 (root mean squares; both about 9% of that gap). Those of charged added O, of two holes and of two trapped electrons moved by up to 0.5. At the same structures, 16 r²SCAN levels differed in VASP by 0.04 eV, and 47 formation energies by 0.08 (root mean squares; 3 and 6% of that gap).", "lab_check": "No energy or level of this defect in an amorphous film was compared with a measurement, so those and their trends with composition are unchecked. In crystals, the enthalpies of making Zn(OH)₂, GaOOH and In(OH)₃ from their metals' oxides and water vapour were compared with measured ones, at 298 K and with r²SCAN's harmonic modes. HSE06's were 20% off (0.14 eV for each H₂O; a root mean square), within our bar of 0.2 eV, DD-PBE0's 19%, HISS's 18% and r²SCAN's 6%. HSE06's changes between metals were off by 97% of the measured changes (0.2 eV), which misses our bar of 50%, mostly as it binds GaOOH's water too weakly. The other hybrids' were about as far off, and r²SCAN's by 25%.", "cell": {"atoms": "In48 Zn24 O96", "side_Å": 12.98, "film's_density_g/cm³": 6.48}, "site": "cell 5, site 146, an O that was chosen beside its cell's widest void", "cell's_gap_eV": {"r²SCAN": 0.92, "HSE06": 1.98, "DD-PBE0": 2.63, "HISS": 2.87, "HSE06, relaxed": 2.05}, "charges": [{"charge": "0", "starting_structures": "175", "it_is": "two hydroxyls", "its_anions": [{"atom": "O", "its_metals_(and_how_many_O_each_has)": "Zn at 1.94 Å (4 O), In at 2.24 Å (6 O)", "Bader_charge_e": -1.28}, {"atom": "O", "its_metals_(and_how_many_O_each_has)": "Zn at 2.10 Å (5 O), In at 2.21 Å (5 O), In at 2.25 Å (6 O)", "Bader_charge_e": -1.29}], "hydrogen": [{"nearest_O_Å": 0.974, "next_O_Å": 1.95, "between_those_O_Å": 2.85, "nearest_O's_metals": "Zn at 1.94 Å (4 O), In at 2.24 Å (6 O)", "other_H_Å": 7.291, "Bader_charge_e": 0.59}, {"nearest_O_Å": 1.007, "next_O_Å": 1.62, "between_those_O_Å": 2.63, "nearest_O's_metals": "Zn at 2.10 Å (5 O), In at 2.21 Å (5 O), In at 2.25 Å (6 O)", "other_H_Å": 7.291, "Bader_charge_e": 0.62}], "from_the_chosen_site_Å": 2.8, "film's_change": {"furthest_move": "O by 1.36 Å", "move_over_0.5_Å": "3 O, 1 Zn and 1 In", "bonds_broken": "2 In–O and 1 Zn–O", "bonds_made": "2 In–O and 1 Zn–O"}, "its_own_atoms'_wavenumbers_cm⁻¹": [3543, 2886, 1212, 1073, 981, 715, 451, 426, 344, 338, 322, 170], "formation_energy_eV": {"r²SCAN": -2.34, "HSE06": -2.12, "DD-PBE0": -2.13, "HISS": -2.43, "HSE06, relaxed": -2.12}, "to_add_for_a_free_energy_eV": {"against": "0.01 bar of H₂O", "100 °C": 0.85}}], "note_on_the_runs": "A run of rough relaxations has up to four, with the time of all and the steps of the longest.", "run_times": ["rough r²SCAN relaxations of a search, in our DFT code, 49 runs (168 to 171 atoms): 60 to 1,997 s each on 4 vCPUs (AMD EPYC, Intel Xeon).", "relaxations with a learned potential, and not DFT (171 atoms): 8 s on one shared H100.", "r²SCAN relaxation and single point, in our DFT code, 5 runs (168 to 171 atoms): 171 to 446 s each on 8 vCPUs (AMD EPYC, Intel Xeon).", "single points in HSE06, DD-PBE0, HISS, with the search for lower states, in our DFT code, 2 runs (171 atoms): 44 to 55 s each on one H100.", "HSE06 relaxation and single point, in our DFT code, 2 runs (171 atoms): 25 to 28 s each on one H100.", "r²SCAN force constants by finite differences, in our DFT code, 3 runs (168 to 171 atoms): 395 to 1,077 s each on 8 vCPUs (AMD EPYC, AMD EPYC 9755, Intel Xeon).", "the molecule H₂O in each method, with its modes, in our DFT code (3 atoms): 147 s on 8 vCPUs (AMD EPYC).", "single points in HSE06, DD-PBE0, HISS, with the search for lower states, in our DFT code (168 atoms): 37 s on one H200.", "HSE06 relaxation and single point, in our DFT code (168 atoms): 25 s on one H200.", "single points in r²SCAN, HSE06, DD-PBE0, HISS, with the search for lower states, in our DFT code (168 atoms): 121 s on one H200.", "single points in HSE06, with the search for lower states, in our DFT code (168 atoms): 36 s on one H200."]}